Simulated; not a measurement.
{"formula": "Li3Cu2W4O16", "space_group": "P1", "property": "Bader charges", "method": {"name": "r²SCAN, with Bader's analysis of the density", "program": "our DFT code", "known_error": "In our tests on over 100 crystals, our DFT code's and VASP's mean charges of an element differed by 0.01 e in the median, and by about 0.3 e at most, in perchlorates, where our DFT code's match a calculation with all the electrons."}, "notes": ["Sites are numbered by element in the order of the structure's list, and are given only where an element's atoms differ by 0.05 e or more.", "A Bader charge is not an oxidation state: in a salt it's usually smaller, and in an alloy it also counts how the atoms share the space.", "Our own script averages the atoms' charges, and gives any maximum of the density on a bond between two like atoms of a non-metal or metalloid to those atoms.", "The values leave out spin–orbit coupling.", "The remaining notes are on the crystal's structure and ground state.", "r²SCAN can choose the wrong magnetic order, or give one to a crystal that really has none."], "caution": "The crystal's structure or ground state is in some doubt; see the notes after the results.", "structure": {"cell": {"a": 5.726, "b": 6.624, "c": 7.995, "alpha": 72.12, "beta": 81.02, "gamma": 72.03}, "sites": [["Li", "1a", 0, 0, 0], ["Li", "1a", 0.1355, 0.7038, 0.7391], ["Li", "1a", 0.4951, 0.4843, 0.4864], ["Cu", "1a", 0.0634, 0.8485, 0.3642], ["Cu", "1a", 0.5691, 0.3551, 0.8742], ["W", "1a", 0.0573, 0.3969, 0.1589], ["W", "1a", 0.0734, 0.3015, 0.5779], ["W", "1a", 0.5541, 0.9029, 0.6574], ["W", "1a", 0.586, 0.8042, 0.082], ["O", "1a", 0.0483, 0.1183, 0.1852], ["O", "1a", 0.1022, 0.5793, 0.5525], ["O", "1a", 0.2023, 0.9891, 0.5891], ["O", "1a", 0.2399, 0.448, 0.9502], ["O", "1a", 0.2717, 0.3465, 0.3194], ["O", "1a", 0.3525, 0.8635, 0.93], ["O", "1a", 0.4138, 0.7561, 0.2891], ["O", "1a", 0.4231, 0.2101, 0.6529], ["O", "1a", 0.5239, 0.6126, 0.6935], ["O", "1a", 0.6083, 0.0904, 0.0406], ["O", "1a", 0.7206, 0.4999, 0.0756], ["O", "1a", 0.7256, 0.9344, 0.4545], ["O", "1a", 0.789, 0.8402, 0.8072], ["O", "1a", 0.8426, 0.3637, 0.4264], ["O", "1a", 0.8941, 0.2602, 0.7889], ["O", "1a", 0.9295, 0.7181, 0.1539]], "relaxed_in": "r²SCAN", "starting_structure": "a calculated one from the Materials Project"}, "values": {"mean_charges_e": {"Li": 0.91, "Cu": 1.38, "W": 3.09, "O": -1.12}, "charges_of_unlike_sites_e": {"Cu1": 1.33, "Cu2": 1.43, "O1": -1.1, "O2": -1.17, "O3": -1.21, "O4": -1.06, "O5": -1.07, "O6": -1.15, "O7": -1.09, "O8": -1.19, "O9": -1.12, "O10": -1.04, "O11": -1.13, "O12": -0.98, "O13": -1.14, "O14": -1.12, "O15": -1.07, "O16": -1.22}, "mean_basin_volumes_Å3": {"Li": 2.9, "Cu": 8.9, "W": 9.0, "O": 13.2}}, "ground_state": {"method": "r²SCAN", "program": "our DFT code", "energy_above_hull_meV_per_atom": 43, "magnetic_order": "antiferromagnetic"}, "notes_on_the_results": {"notes": ["The remaining notes are on the crystal's structure and ground state.", "The ground state's band edges weren't searched for again with spin–orbit coupling, so its gap with that may be too wide.", "Without a U, the gap in r²SCAN of a compound with moments on an open d shell can be several times too narrow."]}, "run_times": {"this_property": ["Our DFT code, r²SCAN single point with Bader charges (50 atoms, 80 k-points, spin-polarised): 4.6 min on 16 vCPUs (Intel Xeon)."]}}